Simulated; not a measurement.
{"material": "amorphous Ge₄₉In₁₉Te₃₂", "nominal_atomic_percent": {"Ge": 49.0, "In": 19.0, "Te": 32.0}, "how_its_cells_were_made": "A learned potential (a NEP) cooled 6 melts of about 100 atoms (starting temperature 1200 K) at 0.7 K/ps, under 0.3 GPa, and another, PET-MAD, annealed them. VASP, in r²SCAN+rVV10 without spin, then relaxed each glass's atoms and volume at 0 K. The melts were cooled under a load, which was chosen to bring six trial glasses near their measured densities. So fast a quench leaves more disorder than a real glass has, and the composition may really crystallise or unmix.", "cell": "Number 4 of 6. One cell's values scatter about the glass's.", "atoms_in_the_cell": {"Ge": 51, "In": 20, "Te": 33}, "structure": {"method": "A learned potential's quench, last relaxed in r²SCAN+rVV10 by our DFT code.", "cubic_cell_side_angstrom": 14.378, "positions_angstrom": {"Ge": [[7.91, 8.03, 14.17], [1.1, 4.4, 13.89], [2.17, 1.95, 3.49], [7.99, 6.59, 4.57], [8.41, 5.7, 0.51], [4.23, 1.52, 13.71], [3.36, 5.34, 13.7], [1.98, 8.28, 5.94], [5.58, 6.83, 11.03], [3.63, 7.73, 14.17], [1.8, 9.0, 13.01], [9.0, 10.32, 11.03], [9.66, 6.07, 10.94], [7.32, 5.14, 11.13], [3.42, 5.71, 11.31], [9.43, 8.19, 12.29], [5.74, 8.3, 13.05], [7.21, 4.09, 13.38], [7.53, 4.89, 2.7], [11.55, 9.07, 13.19], [10.58, 11.32, 0.1], [5.29, 3.9, 2.53], [3.72, 5.68, 3.34], [10.85, 5.21, 0.21], [1.38, 7.1, 11.45], [13.42, 0.69, 7.31], [12.53, 6.87, 13.83], [3.08, 10.37, 11.39], [0.12, 4.72, 1.74], [12.17, 4.01, 1.96], [9.51, 11.33, 7.45], [5.1, 0.07, 5.34], [5.44, 10.56, 12.05], [8.9, 12.13, 12.75], [5.8, 0.44, 11.99], [5.81, 10.79, 6.18], [4.63, 1.61, 3.37], [3.43, 9.11, 9.24], [5.73, 8.11, 8.95], [11.6, 13.35, 6.71], [12.2, 1.13, 12.85], [9.84, 0.1, 12.3], [6.77, 10.06, 10.06], [2.6, 11.86, 3.93], [13.97, 5.52, 12.15], [3.99, 7.85, 2.18], [5.2, 12.2, 4.19], [4.38, 0.11, 1.39], [6.48, 12.59, 12.96], [5.0, 3.75, 0.06], [1.66, 4.35, 3.63]], "In": [[8.61, 9.8, 1.75], [11.61, 7.06, 9.34], [13.06, 5.08, 7.78], [13.51, 12.72, 10.73], [0.24, 3.96, 9.94], [6.76, 0.82, 9.34], [11.43, 4.84, 4.39], [6.69, 8.21, 6.34], [0.21, 10.55, 0.41], [1.17, 12.87, 8.02], [14.28, 11.89, 4.6], [11.12, 11.43, 9.78], [10.59, 12.6, 2.64], [11.31, 9.03, 5.25], [8.05, 14.16, 3.2], [1.2, 1.42, 5.9], [6.98, 3.46, 5.54], [0.7, 0.98, 1.53], [10.17, 3.34, 9.22], [4.16, 3.63, 7.12]], "Te": [[3.22, 10.63, 7.08], [7.78, 1.46, 13.55], [9.59, 8.55, 7.63], [10.04, 7.45, 3.12], [13.59, 1.24, 9.94], [2.08, 12.73, 10.97], [4.18, 6.61, 5.79], [12.97, 10.9, 7.0], [6.15, 12.54, 1.2], [11.77, 2.69, 6.59], [9.4, 5.13, 6.36], [10.74, 3.88, 12.31], [12.83, 12.86, 13.54], [6.91, 12.05, 8.33], [12.9, 9.31, 10.9], [8.93, 11.11, 4.76], [2.14, 12.79, 1.38], [1.22, 4.3, 6.26], [12.22, 1.48, 1.29], [13.27, 6.87, 5.46], [6.11, 8.97, 3.1], [2.05, 9.3, 3.26], [3.51, 0.51, 7.44], [3.09, 3.44, 10.1], [12.57, 14.12, 4.29], [8.94, 2.72, 3.03], [14.05, 7.25, 1.53], [12.62, 10.36, 2.87], [9.63, 0.31, 9.69], [1.2, 7.77, 8.89], [7.5, 0.56, 6.34], [6.98, 3.7, 8.99], [1.55, 1.77, 13.26]]}}, "density": {"method": "The volume that VASP's r²SCAN+rVV10 gave after the learned potential's quench.", "known_error": "It was about 4% under the measured density in 32 chalcogenide glasses and films.", "g_per_cm3": 5.7}, "thermal_conductivity": {"method": "Calculated by the harmonic theory of Allen and Feldman, in r²SCAN+rVV10 without spin, by our plane-wave PAW DFT code. That relaxed the cell's atoms again at its volume, to 0.003 eV/Å, and found its force constants by perturbation theory, at 300 eV and Γ. They were interpolated to 4×4×4 wavevectors. The long-ranged forces of the Born charges are left out in this cell, where the filled and empty levels at that k-point, which may be a defect's, lie within 0.5 eV, and the levels there are smeared by 0.05 eV. A mode's diffusivity sums its couplings to the others by the heat flux, and we gave that sum's delta function a Gaussian's standard deviation of 0.34 meV, which is four spacings of the lower half of the modes. The modes have Bose–Einstein statistics, and the structure is frozen at every temperature. Anharmonicity, the long free paths of sound waves, any electrons' heat and a film's interfaces are left out.", "known_error": "It usually reads low, and it failed its check on changes. For about 35 chalcogenide glasses and films at room temperature, it gave a median of about 0.75 of the measured value, and 0.6 to 1.15 for eight in ten. Most bulk selenides read about 0.7, as did Ge₂Sb₂Te₅, the best-measured film, while one laboratory's films and two Te-rich glasses mostly read high. It followed the changes among bulk Ge–Ga–Se glasses, but among like tellurides it did worse than assuming none. Other temperatures are unchecked, and many such glasses soften or crystallise below 600 K.", "at_300_k_w_per_m_k": 0.204, "along_x_y_and_z_at_300_k_w_per_m_k": [0.198, 0.217, 0.199], "by_temperature_w_per_m_k": {"100 K": 0.185, "150 K": 0.196, "200 K": 0.201, "250 K": 0.203, "300 K": 0.204, "400 K": 0.206, "500 K": 0.206, "600 K": 0.207}}, "run_times": ["r²SCAN+rVV10 relaxation, perturbation theory and Allen–Feldman sums in our DFT code (104 atoms): 952 s on 16 vCPUs (AMD EPYC)."]}